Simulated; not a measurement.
{"formula": "SrPdCuSi2", "space_group": "I-4m2", "property": "Bader charges", "method": {"name": "r²SCAN, with Bader's analysis of the density", "program": "our DFT code", "known_error": "In our tests on over 100 crystals, our DFT code's and VASP's mean charges of an element differed by 0.01 e in the median, and by about 0.3 e at most, in perchlorates, where our DFT code's match a calculation with all the electrons."}, "notes": ["A Bader charge is not an oxidation state: in a salt it's usually smaller, and in an alloy it also counts how the atoms share the space.", "Our own script averages the atoms' charges, and gives any maximum of the density on a bond between two like atoms of a non-metal or metalloid to those atoms.", "Electrons between the atoms, as in an electride, count as an atom's unless the density has a maximum there."], "values": {"mean_charges_e": {"Sr": 1.37, "Pd": -0.84, "Cu": -0.18, "Si": -0.17}, "mean_basin_volumes_Å3": {"Sr": 17.1, "Pd": 20.5, "Cu": 15.1, "Si": 18.4}}, "structure": {"cell": {"a": 4.253, "c": 9.903}, "sites": [["Sr", "2a", 0, 0, 0], ["Pd", "2c", 0, 0.5, 0.25], ["Cu", "2d", 0, 0.5, 0.75], ["Si", "4e", 0, 0, 0.375]], "relaxed_in": "r²SCAN", "starting_structure": "a calculated one, made by putting other elements into a structure from the Materials Project or the Crystallography Open Database and relaxing it with the learned potential PET-OMat"}, "ground_state": {"method": "r²SCAN", "program": "our DFT code", "energy_above_hull_meV_per_atom": 16, "magnetic_order": "none"}, "run_times": {"this_property": ["Our DFT code, r²SCAN single point with Bader charges (5 atoms, 972 k-points): 16 s on 4 vCPUs (AMD EPYC)."]}}